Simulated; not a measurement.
{"formula": "Na5Hf2F13", "space_group": "C2/m", "property": "elastic stiffness", "method": {"name": "r²SCAN, from the stresses under strains of about 1% with the atoms relaxed, at 0 K", "program": "dft", "known_error": "In our tests of r²SCAN on semiconductors and insulators without moments, the bulk modulus was typically 6% from the measured one (167 crystals), and the shear modulus 4%, mostly too high (57)."}, "notes": ["The constants are the independent ones, in Voigt's notation, with x along a and y in the plane of a and b.", "The first three moduli are a polycrystal's, as Hill's means of Reuss's and Voigt's bounds, and they give the sound speeds and the Debye temperature. The hydrostatic bulk modulus is a single crystal's, in the limit of zero pressure. The minimum conductivity is Cahill's estimate of what vibrations alone would carry in the same solid fully disordered, at high temperature, and isn't the crystal's.", "An elastically stable crystal can still have unstable vibrations.", "The values leave out spin–orbit coupling.", "The remaining notes are on the crystal's structure and ground state.", "The gap of a halide in r²SCAN is typically 25 to 35% too narrow, by our tests."], "values": {"bulk_modulus_GPa": 52.1, "shear_modulus_GPa": 24.1, "young_modulus_GPa": 62.5, "poisson_ratio": 0.3, "elastically_stable": true, "elastic_constants_GPa": {"C11": 85.2, "C12": 28.3, "C13": 37.3, "C22": 102, "C23": 26.5, "C33": 100, "C44": 17.6, "C55": 29.9, "C66": 16.5, "C15": 5.9, "C25": 1.4, "C35": 0.6, "C46": 4.5}, "density_g_per_cm3": 4.55, "hydrostatic_bulk_modulus_GPa": 51.9, "bulk_modulus_bounds_GPa": [51.9, 52.3], "shear_modulus_bounds_GPa": [22.3, 25.8], "universal_anisotropy_index": 0.78, "bulk_over_shear_modulus": 2.17, "young_moduli_along_x_y_z_GPa": [66.7, 89.8, 81.5], "linear_compressibilities_along_x_y_z_per_TPa": [7.3, 6.38, 5.59], "longitudinal_sound_speed_km_per_s": 4.3, "transverse_sound_speed_km_per_s": 2.3, "mean_sound_speed_km_per_s": 2.57, "debye_temperature_K": 324, "minimum_lattice_thermal_conductivity_W_per_m_K": 0.89}, "structure": {"cell": {"a": 11.526, "b": 5.476, "c": 8.376, "beta": 97.25}, "sites": [["Na", "2a", 0, 0, 0], ["Na", "4i", 0.164, 0, 0.4278], ["Na", "4i", 0.2777, 0, 0.8456], ["Hf", "4i", 0.4268, 0, 0.2558], ["F", "2d", 0, 0.5, 0.5], ["F", "8j", 0.0619, 0.2618, 0.2498], ["F", "8j", 0.1337, 0.2741, 0.9303], ["F", "8j", 0.1814, 0.2624, 0.6429]], "relaxed_in": "r²SCAN", "starting_structure": "a measured one from the Crystallography Open Database"}, "ground_state": {"method": "r²SCAN", "program": "dft", "energy_above_hull_meV_per_atom": 0, "magnetic_order": "none"}, "run_times": {"this_property": ["r²SCAN relaxation in a fixed cell for the elastic constants, 5 runs (20 atoms, 72 k-points): from 19 s (2 steps) to 37 s (5 steps) on 4 vCPUs, summing to 2.3 min.", "r²SCAN relaxation in a fixed cell for the elastic constants, 3 runs (20 atoms, 72 k-points, 5 steps): 4 s each on one H100 GPU, summing to 11 s.", "r²SCAN relaxation in a fixed cell for the elastic constants (20 atoms, 72 k-points, 5 steps): 49 s on 16 vCPUs (Intel Xeon).", "Together these used 22 vCPU-minutes and 11 s of an H100."]}}